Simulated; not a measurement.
{"material": "Ir(001) on La₂O₃(0001) (A-type sesquioxide structure)", "family": "metal films on oxides and halides", "design": {"metal": "Ir(001)", "substrate": "La2O3(0001)"}, "interface": "Ir(001) on La₂O₃(0001) (A-type sesquioxide structure)", "metal_structure": "fcc", "model": "A clean film on a clean face, at 0 K. It is strained to a common cell with at least six of its atoms to a layer, and never to a smaller one or a multiple of that, even where the two lattices match, so it usually meets the face at many different sites. The work of adhesion is the work to part them, or twice the metal's surface energy if that is less. The contact angle follows from it by the Young–Dupré equation.", "method": "r²SCAN+rVV10 with PAW at 450 eV, in the DFT code. The learned potential PET-MAD searched for the face's reconstruction and the film's placing, and DFT relaxed the lowest that it found, with the ceramic's lower half held and the film's outer layers rigid. There is no dipole correction. Each material's crystal and surface energy, and an insulator's band edges, were calculated once beforehand, and aren't among this design's timed runs.", "check_against_measurements": {"summary": "The work of adhesion was compared with published wetting, mostly read at second hand (Harding 1970, Ogino 1973, Li 1992, Gladkikh 2015, and others). Nearly all is of liquid drops, whose works were divided by 0.78, the median ratio of the liquids' measured tensions to the calculated surface energies. On 46 pairs, changes were 0.73 J/m² off, against 0.84 for predicting none, but changes of substrate alone were no better than predicting none, and Fe, Co and Ni on silica came out about 1 J/m² too low. So the least change is supported only for a change of metal. A single contact angle, fitted to all pairs, does better, at 0.60. Pairs that reacted in the laboratory were left out, though some are allowed here, such as Ti on MgO. The angle was not scored, and the height and the barrier are unchecked. Three pairs that were found later, on Y₂O₃ and BaTiO₃, were missed by 0.4 to 0.6 J/m², and leave those figures nearly as they are. Only 16 of the listed crystals were compared, so the rest are unchecked, as are films of Sb, Bi and compounds.", "properties": {"work of adhesion": {"bar": "missed, with an error in a change of 0.73 J/m² where at most 0.45 was allowed, and 73% of signs right where 80% were needed", "least_change_taken_as_resolved": "0.8 J/m²"}}, "failed": {"a work of adhesion's change between two substrates": "an error in a change of 0.68 J/m², against a bar of 0.45 and 0.60 for predicting no change"}}, "work_of_adhesion_J_per_m2": 1.65, "work_to_part_J_per_m2": 1.65, "work_to_part_before_sides_relax_J_per_m2": 2.25, "work_to_part_by_PET_MAD_J_per_m2": 1.02, "contact_angle_degrees": 122, "metal_surface_energy_J_per_m2": 3.55, "ceramic_surface_energy_mean_of_both_faces_J_per_m2": 0.98, "first_layer_above_highest_ceramic_atom_angstrom": 1.95, "first_layer_to_nearest_ceramic_atom": {"Ir–O": {"least_angstrom": 2.06, "mean_angstrom": 2.72}, "Ir–La": {"least_angstrom": 2.94, "mean_angstrom": 3.24}}, "in_the_top_angstrom_of_a_cell_of_the_bare_face": "1 O and 1 La", "area_angstrom2": 106.9, "film_principal_strains": [0.0039, -0.034], "angle_as_laid_between_film_shortest_in_plane_bond_and_face_shortest_repeat_degrees": 0.0, "k_mesh": [3, 2, 1], "electron_barrier_with_HSE06_edges_eV": 2.72, "ceramic_HSE06_gap_on_its_mesh_eV": 5.29, "barrier_range_over_the_middle_atoms_eV": 0.5, "barrier_definition": "The bulk's HSE06 conduction edge, lined up on the electrostatic potential at the slab's middle atoms, less the slab's r²SCAN+rVV10 Fermi level. The range is the span of those atoms' line-ups. That span is between single sites of a thin, relaxed slab, and isn't the mean's error. In 173 test designs the innermost atoms alone moved the mean by at most about 0.25 eV.", "bulk_HSE06_and_r2SCAN_edges_seconds_on_16_CPUs": 53, "structure_relaxed_by_PET_MAD": {"cell_angstrom": [[7.857, 0.0, 0.0], [0.0, 13.609, 0.0], [0.0, 0.0, 29.43]], "elements": ["O", "O", "O", "O", "O", "O", "O", "O", "La", "La", "La", "La", "La", "La", "La", "La", "O", "O", "O", "O", "O", "O", "O", "O", "La", "La", "La", "La", "La", "La", "La", "La", "O", "O", "O", "O", "O", "O", "O", "O", "O", "O", "O", "O", "O", "O", "O", "O", "La", "La", "La", "La", "La", "La", "La", "La", "O", "O", "O", "O", "O", "O", "O", "O", "La", "La", "La", "La", "La", "La", "La", "La", "O", "O", "O", "O", "O", "O", "O", "O", "Ir", "Ir", "Ir", "Ir", "Ir", "Ir", "Ir", "Ir", "Ir", "Ir", "Ir", "Ir", "Ir", "Ir", "Ir", "Ir", "Ir", "Ir", "Ir", "Ir", "Ir", "Ir", "Ir", "Ir", "Ir", "Ir", "Ir", "Ir", "Ir", "Ir", "Ir", "Ir", "Ir", "Ir", "Ir", "Ir", "Ir", "Ir", "Ir", "Ir", "Ir", "Ir", "Ir", "Ir", "Ir", "Ir", "Ir", "Ir", "Ir", "Ir", "Ir", "Ir", "Ir", "Ir", "Ir", "Ir", "Ir", "Ir", "Ir", "Ir"], "positions_angstrom": [[0.006, 2.272, 5.5], [3.934, 2.272, 5.5], [1.97, 5.675, 5.5], [0.006, 9.077, 5.5], [5.898, 5.675, 5.5], [3.934, 9.077, 5.5], [1.97, 12.479, 5.5], [5.898, 12.479, 5.5], [1.982, 1.147, 6.103], [5.91, 1.147, 6.103], [3.946, 4.549, 6.103], [1.982, 7.951, 6.103], [0.018, 4.549, 6.103], [5.91, 7.951, 6.103], [3.946, 11.354, 6.103], [0.018, 11.354, 6.103], [7.838, 13.595, 7.606], [3.91, 13.595, 7.606], [1.945, 3.388, 7.606], [7.838, 6.79, 7.606], [5.874, 3.388, 7.606], [3.91, 6.79, 7.606], [1.945, 10.192, 7.606], [5.874, 10.192, 7.606], [0.004, 2.271, 9.084], [3.933, 2.271, 9.084], [1.968, 5.673, 9.084], [0.004, 9.076, 9.084], [5.897, 5.673, 9.084], [3.933, 9.076, 9.084], [1.968, 12.478, 9.084], [5.897, 12.478, 9.084], [1.964, 1.134, 9.743], [5.893, 1.134, 9.743], [3.929, 4.536, 9.743], [1.964, 7.939, 9.743], [-0.0, 4.536, 9.743], [5.893, 7.939, 9.743], [3.929, 11.341, 9.743], [-0.0, 11.341, 9.743], [0.016, 2.298, 11.572], [3.957, 2.222, 11.445], [1.948, 5.694, 11.718], [-0.016, 9.104, 11.526], [5.938, 5.613, 11.521], [3.863, 9.064, 11.641], [1.98, 12.507, 11.481], [5.861, 12.46, 11.514], [2.001, 1.163, 12.168], [5.896, 1.123, 12.19], [3.972, 4.461, 12.249], [1.874, 7.989, 12.286], [-0.01, 4.527, 12.27], [5.88, 7.885, 12.21], [3.896, 11.36, 12.188], [0.01, 11.388, 12.18], [7.825, -0.075, 13.742], [3.899, 0.016, 13.77], [2.313, 3.115, 13.728], [7.438, 7.229, 13.786], [5.732, 3.076, 13.752], [4.316, 6.362, 13.914], [1.885, 10.554, 13.686], [5.903, 10.364, 13.918], [7.791, 2.368, 15.283], [3.934, 2.133, 15.245], [2.18, 5.628, 15.338], [8.028, 9.099, 15.251], [6.028, 5.771, 15.35], [4.036, 9.145, 15.372], [2.012, 12.55, 15.156], [6.016, 12.406, 15.301], [1.713, 1.104, 16.076], [5.989, 1.033, 16.026], [3.964, 4.284, 16.147], [2.157, 7.91, 14.801], [7.993, 4.631, 14.769], [6.046, 8.206, 16.167], [3.911, 11.425, 16.013], [8.075, 11.427, 16.114], [11.434, 22.569, 18.252], [11.498, 19.937, 18.231], [11.522, 17.214, 18.062], [11.521, 14.441, 18.244], [11.506, 25.328, 18.039], [8.886, 22.547, 18.22], [8.87, 19.869, 18.194], [8.861, 17.198, 18.192], [8.953, 14.481, 18.033], [8.791, 25.257, 18.046], [14.069, 22.568, 18.075], [14.118, 19.832, 18.272], [14.17, 17.179, 18.212], [14.096, 14.448, 18.05], [14.076, 25.303, 18.27], [12.788, 23.935, 20.07], [12.801, 21.245, 20.11], [12.796, 18.51, 20.094], [12.808, 15.816, 20.047], [12.795, 13.07, 20.07], [10.153, 24.016, 20.044], [10.168, 21.219, 20.112], [10.193, 18.511, 20.077], [10.203, 15.828, 20.03], [10.164, 13.029, 19.991], [7.536, 23.914, 20.053], [7.554, 21.249, 20.094], [7.575, 18.506, 20.105], [7.582, 15.745, 20.028], [7.581, 13.115, 19.993], [11.489, 22.598, 22.013], [11.489, 19.876, 22.013], [11.489, 17.154, 22.013], [11.489, 14.432, 22.013], [11.489, 25.32, 22.013], [8.87, 22.598, 22.013], [8.87, 19.876, 22.013], [8.87, 17.154, 22.013], [8.87, 14.432, 22.013], [8.87, 25.32, 22.013], [14.108, 22.598, 22.013], [14.108, 19.876, 22.013], [14.108, 17.154, 22.013], [14.108, 14.432, 22.013], [14.108, 25.32, 22.013], [12.798, 23.959, 23.93], [12.798, 21.237, 23.93], [12.798, 18.515, 23.93], [12.798, 15.793, 23.93], [12.798, 13.071, 23.93], [10.179, 23.959, 23.93], [10.179, 21.237, 23.93], [10.179, 18.515, 23.93], [10.179, 15.793, 23.93], [10.179, 13.071, 23.93], [7.56, 23.959, 23.93], [7.56, 21.237, 23.93], [7.56, 18.515, 23.93], [7.56, 15.793, 23.93], [7.56, 13.071, 23.93]]}, "structure_relaxed_by_DFT": {"cell_angstrom": [[7.857, 0.0, 0.0], [0.0, 13.609, 0.0], [0.0, 0.0, 29.43]], "elements": ["O", "O", "O", "O", "O", "O", "O", "O", "La", "La", "La", "La", "La", "La", "La", "La", "O", "O", "O", "O", "O", "O", "O", "O", "La", "La", "La", "La", "La", "La", "La", "La", "O", "O", "O", "O", "O", "O", "O", "O", "O", "O", "O", "O", "O", "O", "O", "O", "La", "La", "La", "La", "La", "La", "La", "La", "O", "O", "O", "O", "O", "O", "O", "O", "La", "La", "La", "La", "La", "La", "La", "La", "O", "O", "O", "O", "O", "O", "O", "O", "Ir", "Ir", "Ir", "Ir", "Ir", "Ir", "Ir", "Ir", "Ir", "Ir", "Ir", "Ir", "Ir", "Ir", "Ir", "Ir", "Ir", "Ir", "Ir", "Ir", "Ir", "Ir", "Ir", "Ir", "Ir", "Ir", "Ir", "Ir", "Ir", "Ir", "Ir", "Ir", "Ir", "Ir", "Ir", "Ir", "Ir", "Ir", "Ir", "Ir", "Ir", "Ir", "Ir", "Ir", "Ir", "Ir", "Ir", "Ir", "Ir", "Ir", "Ir", "Ir", "Ir", "Ir", "Ir", "Ir", "Ir", "Ir", "Ir", "Ir"], "positions_angstrom": [[0.006, 2.272, 5.5], [3.934, 2.272, 5.5], [1.97, 5.675, 5.5], [0.006, 9.077, 5.5], [5.898, 5.675, 5.5], [3.934, 9.077, 5.5], [1.97, 12.479, 5.5], [5.898, 12.479, 5.5], [1.982, 1.147, 6.103], [5.91, 1.147, 6.103], [3.946, 4.549, 6.103], [1.982, 7.951, 6.103], [0.018, 4.549, 6.103], [5.91, 7.951, 6.103], [3.946, 11.354, 6.103], [0.018, 11.354, 6.103], [7.838, 13.595, 7.606], [3.91, 13.595, 7.606], [1.945, 3.388, 7.606], [7.838, 6.79, 7.606], [5.874, 3.388, 7.606], [3.91, 6.79, 7.606], [1.945, 10.192, 7.606], [5.874, 10.192, 7.606], [0.004, 2.271, 9.084], [3.933, 2.271, 9.084], [1.968, 5.673, 9.084], [0.004, 9.076, 9.084], [5.897, 5.673, 9.084], [3.933, 9.076, 9.084], [1.968, 12.478, 9.084], [5.897, 12.478, 9.084], [1.964, 1.134, 9.743], [5.893, 1.134, 9.743], [3.929, 4.536, 9.743], [1.964, 7.939, 9.743], [0.0, 4.536, 9.743], [5.893, 7.939, 9.743], [3.929, 11.341, 9.743], [0.0, 11.341, 9.743], [0.004, 2.3, 11.595], [3.953, 2.224, 11.457], [1.954, 5.687, 11.727], [-0.0, 9.107, 11.531], [5.921, 5.619, 11.506], [3.88, 9.082, 11.649], [1.984, 12.512, 11.503], [5.872, 12.467, 11.551], [1.989, 1.174, 12.161], [5.894, 1.132, 12.184], [3.969, 4.473, 12.224], [1.898, 7.981, 12.281], [-0.022, 4.556, 12.257], [5.893, 7.89, 12.201], [3.896, 11.355, 12.178], [0.022, 11.367, 12.164], [7.86, -0.006, 13.758], [3.955, 0.007, 13.794], [2.291, 3.113, 13.746], [7.496, 7.118, 13.728], [5.678, 3.181, 13.749], [4.299, 6.488, 13.848], [1.88, 10.528, 13.665], [5.966, 10.268, 13.904], [7.862, 2.309, 15.208], [3.966, 2.173, 15.215], [2.096, 5.637, 15.249], [7.98, 9.092, 15.199], [5.98, 5.683, 15.257], [4.048, 9.075, 15.293], [2.002, 12.529, 15.112], [5.968, 12.41, 15.224], [1.811, 1.076, 16.074], [6.018, 1.024, 15.953], [3.914, 4.38, 16.106], [2.123, 7.927, 14.793], [7.965, 4.564, 14.75], [6.049, 8.083, 16.151], [3.901, 11.39, 15.935], [8.031, 11.441, 16.074], [11.455, 22.581, 18.199], [11.487, 19.927, 18.158], [11.506, 17.186, 18.032], [11.514, 14.436, 18.166], [11.501, 25.299, 17.976], [8.868, 22.565, 18.168], [8.867, 19.881, 18.14], [8.869, 17.191, 18.13], [8.907, 14.474, 18.005], [8.834, 25.269, 18.006], [14.078, 22.595, 18.033], [14.118, 19.848, 18.193], [14.14, 17.172, 18.149], [14.102, 14.456, 17.991], [14.082, 25.314, 18.186], [12.791, 23.944, 19.983], [12.796, 21.237, 20.016], [12.8, 18.523, 20.001], [12.804, 15.812, 19.961], [12.797, 13.07, 19.967], [10.159, 24.014, 19.962], [10.171, 21.218, 20.014], [10.186, 18.515, 20.0], [10.197, 15.818, 19.953], [10.17, 13.043, 19.928], [7.541, 23.93, 19.972], [7.556, 21.257, 20.014], [7.568, 18.509, 20.001], [7.578, 15.759, 19.951], [7.573, 13.101, 19.924], [11.488, 22.6, 21.94], [11.488, 19.878, 21.94], [11.488, 17.156, 21.94], [11.488, 14.434, 21.94], [11.488, 25.322, 21.94], [8.868, 22.6, 21.94], [8.868, 19.878, 21.94], [8.868, 17.156, 21.94], [8.868, 14.434, 21.94], [8.868, 25.322, 21.94], [14.107, 22.6, 21.94], [14.107, 19.878, 21.94], [14.107, 17.156, 21.94], [14.107, 14.434, 21.94], [14.107, 25.322, 21.94], [12.797, 23.961, 23.858], [12.797, 21.239, 23.858], [12.797, 18.517, 23.858], [12.797, 15.795, 23.858], [12.797, 13.074, 23.858], [10.178, 23.961, 23.858], [10.178, 21.239, 23.858], [10.178, 18.517, 23.858], [10.178, 15.795, 23.858], [10.178, 13.074, 23.858], [7.559, 23.961, 23.858], [7.559, 21.239, 23.858], [7.559, 18.517, 23.858], [7.559, 15.795, 23.858], [7.559, 13.074, 23.858]]}, "notes_on_the_results": {"warnings": ["The ceramic's highest atom, from which the height is taken, is one O that stands 0.38 Å higher than the top of the bare face. It needn't have risen alone."]}, "run_times": ["search of a film's placings with PET-MAD (140 atoms): 136 s on 16 vCPUs (AMD EPYC).", "r²SCAN+rVV10 relaxation of a slab, 5 runs (60 to 140 atoms): 39 to 880 s each on 16 vCPUs (AMD EPYC, Intel Xeon).", "r²SCAN+rVV10 levels of a slab (140 atoms): 221 s on 16 vCPUs (Intel Xeon)."]}